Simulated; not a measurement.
{"material": "amorphous SiO₂/largely crystalline HfO₂ with an oxide layer of 75% Tl and 25% Sc", "family": "dipole layers between amorphous silica and largely crystalline hafnia", "design": {"dopant": "Sc", "codopant": "Tl", "share": 75}, "added_cations_1e14_per_cm2": {"Sc": 1.81, "Tl": 5.44}, "method": "Learned potentials made this structure. NEP89 quenched the two films, and PET-MAD relaxed them, and then, with every mass set to 25 u, melted the middle of the stack at 5000 K, held it at 3200 K for 4.5 ps, cooled it to 1400 K in 9 ps and then to 100 K, and relaxed it. r²SCAN at 500 eV (PAW, Γ point, dipole correction) then relaxed it for up to 12 steps, towards 0.12 eV/Å. Atoms tagged 0 stayed where the potentials put them, and those tagged 2 moved as one body. The undoped stacks' and crystalline oxides' values were calculated beforehand in the DFT code, with the same PAW files. A threshold shift is the vacuum step of a blank, which is the same stack with a layer of HfO₂, less this stack's.", "check_against_measurements": "This method missed its check: for six elements, differences between mean shifts were 0.32 V off, where 0.25 was allowed and predicting no change gives 0.44. That supports a large change's direction, and not its size. The other quantities are unchecked. Measured with Sc alone, in other stacks: −0.05 V for a whole film of its oxide, with fixed charge taken out (Adachi et al., ECS Transactions 11(4), 157, 2007). No measured shift was compared for Tl.", "limits": "There is no silicon channel, gate metal or fixed charge, and the layer was put at the interface by hand. The potentials have no explicit long-range electrostatics. PET-MAD's energies favour large dipoles more than r²SCAN's do, so it probably exaggerates differences between layers. The slab's free faces can set its gap. The melt's height is fixed by an assumed volume for each oxide, which the added thickness mostly repeats.", "note": "This is one small glass. Its step scatters from glass to glass by 0.6 to 1.2 V, depending on the layer, so only the mean of many is a prediction. A state's shares are as the DFT code divides it among the atoms, and another division would give other shares.", "zero_of_the_shifts": "The blank only adds HfO₂ to HfO₂, which should shift nothing, yet its vacuum step lies 0.26 ± 0.05 V from that of the stack with no layer, for an unknown cause. So the zero of these shifts is unsure by about that much, and those from the blank were mostly more negative than the measured ones.", "threshold_shift_of_all_cells_V": {"mean": -1.043, "standard_error": 0.072, "cells": 125, "mean_from_the_stack_with_no_layer": -0.776}, "r2SCAN": {"vacuum_step_hafnia_less_silica_eV": 0.508, "slab_gap_eV": 2.391, "highest_filled_state_shares": {"O": 0.95, "Si": 0.0, "Hf": 0.05, "Tl": 0.0, "Sc": 0.0}, "lowest_empty_state_shares": {"O": 0.31, "Si": 0.01, "Hf": 0.03, "Tl": 0.63, "Sc": 0.02}, "threshold_shift_V": -1.256, "largest_force_left_eV_per_angstrom": 0.054, "dopants": {"Sc": {"effective_coordination_number": 4.89, "oxygen_bond_angstrom": 2.06, "share_of_its_oxygens_on_Si": 0.5, "share_of_its_oxygens_on_Hf": 0.6}, "Tl": {"effective_coordination_number": 2.91, "oxygen_bond_angstrom": 2.583, "share_of_its_oxygens_on_Si": 0.31, "share_of_its_oxygens_on_Hf": 0.69}}, "Si_O_Si_bridges": 45, "oxygens_on_one_Si": 6, "O_O_bonds": 0}, "structure_from_the_learned_potentials": {"cell_angstrom": [10.5, 10.5, 29.0], "elements": "O Si Si O Si Si O O O O O O O O Si Si O Si O O Si O Si O O O O O O O O O Si Si Si Si O Si O O O O O O O O O Si Si Si O O Si O Si Si Si O O Si O Si O O O O O O O O Si O O O O Hf O Hf Hf O O Hf O O Hf O O O O O O O O O Hf O O O O Hf Hf O Hf Hf Hf O O Hf O Hf O O Hf Hf Hf O Hf O Hf Hf O Hf O O O O O O O O O O O O Hf O O Hf O O Hf Hf O O O Tl Sc Tl O O O Tl Tl Tl Sc O O Tl", "tags": "00111101010010011110101010000111100000111001111110000100010111100000100121211221211121122222111212121221122221222221121211111112212111122221121211111111111111", "positions_angstrom": [[3.792, 8.636, 7.688], [7.759, 6.128, 5.956], [9.654, 1.338, 9.564], [5.45, 9.31, 12.302], [10.439, 8.818, 8.964], [2.168, 9.392, 11.008], [2.529, 9.743, 5.759], [4.3, 5.158, 9.912], [0.84, 8.974, 7.563], [9.611, 7.398, 9.014], [9.82, 1.981, 8.091], [0.315, 0.647, 6.071], [0.992, 8.674, 10.194], [5.934, 2.507, 5.665], [5.158, 8.145, 8.43], [5.828, 0.388, 11.925], [8.485, 3.678, 13.106], [3.19, 1.114, 9.095], [4.488, 1.324, 12.138], [5.305, 6.587, 8.047], [0.86, 1.246, 12.168], [7.894, 6.068, 7.566], [5.11, 5.054, 11.326], [7.062, 10.428, 5.619], [6.319, 3.033, 9.563], [6.581, 5.103, 5.507], [7.075, 1.338, 7.817], [5.059, 8.904, 5.382], [7.426, 7.683, 5.546], [5.21, 8.284, 10.003], [3.126, 8.25, 11.648], [6.225, 0.513, 10.334], [7.61, 3.697, 10.281], [0.003, 4.905, 6.094], [1.467, 10.311, 6.844], [2.9, 5.617, 5.888], [6.392, 8.9, 7.687], [5.436, 4.038, 5.973], [4.18, 3.942, 12.106], [5.046, 6.553, 12.014], [8.561, 2.321, 10.367], [0.161, 3.307, 5.941], [8.515, 2.015, 5.768], [6.688, 4.634, 11.302], [1.559, 10.268, 12.228], [0.415, 1.457, 10.6], [3.094, 2.406, 10.1], [8.156, 4.475, 14.498], [6.081, 1.518, 9.056], [7.073, 1.446, 6.199], [10.377, 5.223, 7.693], [4.625, 1.343, 8.397], [3.629, 8.592, 6.053], [8.671, 4.842, 9.723], [6.535, 8.962, 6.048], [9.963, 1.967, 6.471], [4.356, 5.309, 8.312], [2.056, 2.362, 12.457], [9.2, 5.596, 5.373], [3.492, 2.521, 11.681], [3.105, 10.308, 10.06], [4.738, 8.076, 11.518], [9.538, 10.19, 9.279], [1.372, 5.433, 5.42], [4.016, 4.548, 5.301], [2.956, 5.472, 7.514], [5.168, 4.098, 7.588], [2.117, 0.875, 7.918], [9.474, 5.377, 14.848], [3.246, 7.139, 5.481], [9.157, 5.873, 8.546], [6.984, 0.822, 12.922], [4.348, 7.435, 23.699], [2.714, 1.878, 18.021], [0.85, 10.249, 23.654], [6.141, 5.038, 19.592], [4.16, 3.963, 16.72], [0.85, 3.63, 22.164], [4.35, 8.881, 22.177], [6.409, 9.056, 17.952], [6.102, 5.044, 21.682], [0.835, 2.674, 18.424], [9.484, 3.859, 17.864], [9.962, 1.339, 17.725], [4.349, 3.629, 22.166], [0.919, 1.096, 19.786], [2.282, 6.547, 18.976], [6.102, 10.294, 21.692], [0.849, 4.995, 23.639], [7.847, 10.249, 23.653], [7.852, 4.996, 23.639], [2.6, 5.043, 21.683], [4.975, 6.022, 18.275], [6.516, 3.9, 17.808], [3.014, 5.658, 17.395], [7.847, 2.191, 23.695], [1.412, 6.811, 16.504], [7.847, 7.436, 23.697], [4.361, 9.217, 20.043], [6.099, 6.291, 23.269], [1.073, 7.932, 18.378], [4.348, 2.189, 23.697], [0.85, 8.883, 22.179], [4.673, 2.614, 18.244], [6.144, 10.349, 19.482], [2.6, 2.515, 21.882], [9.6, 7.768, 21.887], [7.85, 8.882, 22.178], [9.598, 10.295, 21.697], [5.876, 5.443, 16.421], [6.099, 7.768, 21.886], [2.599, 10.296, 21.694], [9.599, 6.29, 23.269], [9.598, 1.048, 23.278], [2.599, 6.291, 23.269], [2.366, 9.443, 17.924], [9.376, 4.981, 19.619], [0.85, 2.191, 23.693], [7.981, 2.077, 17.34], [6.099, 1.044, 23.276], [6.045, 1.304, 17.574], [9.664, 0.005, 19.53], [4.584, 3.764, 19.896], [9.918, 6.519, 18.314], [9.645, 9.09, 17.986], [4.167, 6.499, 15.878], [0.808, 9.025, 20.061], [9.598, 2.516, 21.883], [4.354, 10.247, 23.651], [0.606, 3.884, 19.976], [4.35, 4.995, 23.639], [6.71, 5.174, 14.592], [7.814, 3.826, 20.082], [8.25, 0.712, 15.752], [7.996, 7.856, 18.347], [9.6, 5.043, 21.681], [6.098, 2.516, 21.882], [7.848, 3.63, 22.164], [2.6, 7.769, 21.887], [4.514, 1.128, 19.654], [2.779, 0.056, 19.599], [2.599, 1.046, 23.276], [7.921, 9.132, 20.057], [0.85, 7.435, 23.698], [7.372, 6.705, 16.818], [0.119, 10.269, 15.861], [10.37, 5.382, 16.64], [2.434, 6.88, 14.196], [8.086, 3.186, 15.527], [1.499, 4.206, 17.057], [7.932, 1.057, 19.238], [2.747, 2.428, 15.438], [7.207, 9.044, 15.06], [10.472, 4.778, 12.341], [8.379, 1.738, 13.983], [7.721, 6.37, 19.661], [10.226, 1.377, 13.264], [4.314, 9.149, 16.487]]}, "structure_after_r2SCAN": {"cell_angstrom": [10.5, 10.5, 29.0], "elements": "O Si Si O Si Si O O O O O O O O Si Si O Si O O Si O Si O O O O O O O O O Si Si Si Si O Si O O O O O O O O O Si Si Si O O Si O Si Si Si O O Si O Si O O O O O O O O Si O O O O Hf O Hf Hf O O Hf O O Hf O O O O O O O O O Hf O O O O Hf Hf O Hf Hf Hf O O Hf O Hf O O Hf Hf Hf O Hf O Hf Hf O Hf O O O O O O O O O O O O Hf O O Hf O O Hf Hf O O O Tl Sc Tl O O O Tl Tl Tl Sc O O Tl", "tags": "00111101010010011110101010000111100000111001111110000100010111100000100121211221211121122222111212121221122221222221121211111112212111122221121211111111111111", "positions_angstrom": [[3.792, 8.636, 7.688], [7.759, 6.128, 5.956], [9.662, 1.324, 9.563], [5.426, 9.314, 12.29], [10.434, 8.82, 8.96], [2.19, 9.381, 10.981], [2.529, 9.743, 5.759], [4.299, 5.16, 9.907], [0.84, 8.974, 7.563], [9.613, 7.399, 8.998], [9.82, 1.981, 8.091], [0.315, 0.647, 6.071], [0.982, 8.689, 10.186], [5.934, 2.507, 5.665], [5.158, 8.145, 8.43], [5.825, 0.382, 11.91], [8.583, 3.661, 12.966], [3.193, 1.112, 9.095], [4.49, 1.325, 12.097], [5.305, 6.587, 8.047], [0.892, 1.215, 12.142], [7.894, 6.068, 7.566], [5.114, 5.056, 11.326], [7.062, 10.428, 5.619], [6.349, 3.022, 9.582], [6.581, 5.103, 5.507], [7.075, 1.338, 7.817], [5.059, 8.904, 5.382], [7.426, 7.683, 5.546], [5.245, 8.284, 9.993], [3.134, 8.207, 11.562], [6.231, 0.491, 10.316], [7.64, 3.687, 10.325], [0.003, 4.905, 6.094], [1.467, 10.311, 6.844], [2.9, 5.617, 5.888], [6.392, 8.9, 7.687], [5.436, 4.038, 5.973], [4.178, 3.943, 12.091], [5.068, 6.556, 12.0], [8.585, 2.301, 10.364], [0.161, 3.307, 5.941], [8.515, 2.015, 5.768], [6.688, 4.641, 11.296], [1.63, 10.257, 12.214], [0.444, 1.396, 10.567], [3.094, 2.411, 10.08], [8.313, 4.472, 14.368], [6.084, 1.517, 9.064], [7.073, 1.446, 6.199], [10.377, 5.223, 7.693], [4.625, 1.343, 8.397], [3.629, 8.592, 6.053], [8.671, 4.833, 9.708], [6.535, 8.962, 6.048], [9.963, 1.967, 6.471], [4.356, 5.309, 8.312], [2.054, 2.363, 12.419], [9.2, 5.596, 5.373], [3.494, 2.523, 11.663], [3.125, 10.291, 10.026], [4.75, 8.07, 11.501], [9.519, 10.18, 9.246], [1.372, 5.433, 5.42], [4.016, 4.548, 5.301], [2.956, 5.472, 7.514], [5.168, 4.098, 7.588], [2.117, 0.875, 7.918], [9.684, 5.312, 14.704], [3.246, 7.139, 5.481], [9.157, 5.873, 8.546], [6.982, 0.823, 12.893], [4.573, 7.401, 23.587], [2.928, 1.861, 17.893], [1.076, 10.216, 23.542], [6.367, 5.011, 19.5], [4.378, 3.946, 16.62], [1.075, 3.596, 22.052], [4.576, 8.847, 22.065], [6.64, 9.024, 17.829], [6.327, 5.011, 21.571], [1.048, 2.641, 18.313], [9.685, 3.846, 17.74], [10.167, 1.322, 17.606], [4.574, 3.595, 22.055], [1.136, 1.071, 19.669], [2.495, 6.528, 18.88], [6.327, 10.261, 21.581], [1.074, 4.961, 23.527], [8.072, 10.215, 23.542], [8.077, 4.962, 23.528], [2.825, 5.01, 21.572], [5.205, 5.999, 18.166], [6.728, 3.876, 17.707], [3.24, 5.642, 17.31], [8.072, 2.157, 23.583], [1.617, 6.794, 16.414], [8.072, 7.402, 23.586], [4.588, 9.184, 19.901], [6.324, 6.257, 23.157], [1.293, 7.909, 18.275], [4.573, 2.155, 23.586], [1.075, 8.849, 22.068], [4.879, 2.586, 18.158], [6.349, 10.314, 19.373], [2.825, 2.481, 21.77], [9.825, 7.734, 21.776], [8.075, 8.848, 22.066], [9.823, 10.261, 21.586], [6.093, 5.42, 16.324], [6.324, 7.734, 21.774], [2.824, 10.262, 21.583], [9.824, 6.256, 23.158], [9.823, 1.014, 23.166], [2.824, 6.257, 23.157], [2.59, 9.414, 17.805], [9.594, 4.949, 19.523], [1.075, 2.158, 23.582], [8.172, 2.077, 17.27], [6.324, 1.01, 23.164], [6.25, 1.275, 17.496], [9.884, -0.022, 19.428], [4.804, 3.743, 19.786], [10.146, 6.488, 18.23], [9.867, 9.057, 17.866], [4.38, 6.491, 15.789], [1.028, 8.998, 19.943], [9.824, 2.482, 21.772], [4.579, 10.213, 23.539], [0.817, 3.846, 19.854], [4.576, 4.961, 23.528], [6.898, 5.226, 14.458], [8.035, 3.795, 19.961], [8.397, 0.723, 15.68], [8.225, 7.822, 18.255], [9.825, 5.01, 21.57], [6.323, 2.482, 21.771], [8.073, 3.596, 22.053], [2.825, 7.736, 21.775], [4.719, 1.106, 19.558], [2.997, 0.022, 19.497], [2.824, 1.012, 23.165], [8.143, 9.106, 19.937], [1.075, 7.402, 23.586], [7.615, 6.666, 16.711], [0.277, 10.256, 15.764], [10.556, 5.353, 16.546], [2.602, 6.914, 14.188], [8.21, 3.203, 15.414], [1.702, 4.194, 16.952], [8.154, 1.038, 19.134], [2.94, 2.448, 15.371], [7.441, 8.965, 15.004], [10.66, 4.764, 12.311], [8.423, 1.723, 13.928], [7.939, 6.339, 19.558], [10.251, 1.307, 13.222], [4.548, 9.183, 16.394]]}, "run_times": ["melt and quench of 2 cells with the learned potential PET-MAD, 64 runs (158 atoms): 2,250 to 5,019 s each on 4 vCPUs (AMD EPYC, Intel Xeon).", "r²SCAN relaxation, 125 runs (158 atoms): 89 to 966 s each on 16 vCPUs (AMD EPYC, Intel Xeon).", "HSE06 single point, 4 runs (158 atoms): 521 to 695 s each on 16 vCPUs (AMD EPYC, Intel Xeon)."]}